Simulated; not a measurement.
{"formula": "RbMg4Mn6O15", "space_group": "Im-3m", "property": "surface energy and work function", "of": {"face": "(3 1 0)", "terminations": ["Mn (out of Mn2O2), with 2 O at 0.16 Å, O at 0.44 Å, RbMg2O at 0.65 Å, O at 0.86 Å, 2 O at 1.15 Å, Mn2O2 at 1.33 Å and O at 1.86 Å beneath it as cut", "MnO2 (out of Mn2O2), with O at 0.52 Å beneath it as cut"]}, "method": {"name": "r²SCAN on a slab", "program": "dft", "known_error": "In our r²SCAN tests on four faces of Fe and Ni, work functions were 0.25 to 1.0 eV too low, and Fe's mean surface energy matched measurement; other magnets' are untested."}, "notes": ["The slab was started in the crystal's magnetic order, and no other was tried at the face.", "The surface stress is rough: in our test on one face of a metal, it went from 0.8 to 1.9 N/m with the mesh and the thickness.", "The moments are sizes, for each element's outermost atoms, however deep those lie. Each is within a sphere whose radius is about 0.4 of its atom's shortest bond, so a change in that bond at the face changes the value by that alone.", "The cut shares one plane's atoms unevenly between the two sides, and a face that ends in a whole plane can have very different values.", "The cut breaks 9.3 Mn–O (1.91 to 2.07 Å), 8.3 Rb–O (3.16 Å) and 7.4 Mg–O (2.08 Å) bonds per nm², for the two new faces together.", "The slab's two sides differ, so its energy and stress are their means, and any pair of numbers is in the order of the terminations.", "The slab's atoms weren't shaken in DFT, so any distortion that orders the orbitals at the face may have been missed. In our tests with a U on six faces whose ions have a choice of orbitals, shaking lowered two surface energies, by 12 and 23%.", "The slab is bare and stoichiometric. A learned potential (PET-OMat) chose its cut and starting positions, from which r²SCAN relaxed it, with its middle held. A reconstruction may have been missed, and no other thickness was tried.", "The remaining notes are on the crystal's structure and ground state.", "Without a U, r²SCAN can turn an insulating oxide or halide with moments into a metal.", "r²SCAN can give a metal moments that are too large, or that the real one lacks, and can choose the wrong order."], "caution": "Some of these results are doubtful; see the notes after them.", "values": {"mean_surface_energy_J_per_m2": 1.15, "work_function_eV": [4.34, 4.14], "mean_tensile_surface_stress_averaged_over_directions_N_per_m": 1.6, "outer_atoms_move_out_from_slab_middle_A": [{"Mn": -0.32}, {"O": 0.01, "Mn": -0.18}], "moment_within_spheres_of_topmost_atoms_μB": [{"Mn": 2.83}, {"Mn": 3.09}], "their_moment_within_spheres_in_the_crystal_μB": [{"Mn": 2.96}, {"Mn": 2.96}]}, "structure": {"cell": {"a": 8.266}, "sites": [["Rb", "2a", 0, 0, 0], ["Mg", "8c", 0.25, 0.25, 0.25], ["Mn", "12d", 0.25, 0, 0.5], ["O", "6b", 0, 0.5, 0.5], ["O", "24h", 0, 0.2699, 0.2699]], "relaxed_in": "r²SCAN", "starting_structure": "a calculated one from the Materials Cloud three-dimensional crystals database, as copied in the data set Massive Atomic Diversity", "slab": {"atoms": 104, "thickness_A": 10.5, "surface_cell": {"a": 8.27, "b": 13.71, "gamma": 107.5}}}, "ground_state": {"method": "r²SCAN", "program": "dft", "energy_above_hull_meV_per_atom": 0, "magnetic_order": "ferromagnetic"}, "notes_on_the_results": {"notes": ["In r²SCAN+U (U = 1.7 eV on Mn) the crystal is a metal. Here it's relaxed and cut without the U, which our slabs keep only for closed shells, or for magnets with a clear gap. The slab's d or f electrons may still have settled in other orbitals than the crystal's, which isn't checked directly.", "Another cut of this face gives 1.17 J/m², as the mean of its two sides."]}, "run_times": {"this_property": ["The learned potential PET-OMat, first guess at the structure, which DFT may not use (26 atoms): 9 s on 4 vCPUs (Intel Xeon).", "The learned potential PET-OMat, screening and relaxations of candidate slabs, 5 runs: from 10 s (at most 96 atoms) to 4.3 min (at most 200 atoms, 6 faces) on 16 vCPUs (AMD EPYC), summing to 7.9 min.", "r²SCAN relaxation in a fixed cell, 5 runs (spin-polarised, cell with vacuum): from 80 s (52 atoms, 36 k-points, 4 steps) to 8.9 min (104 atoms, 15 k-points, 8 steps) on 16 vCPUs (AMD EPYC), summing to 21 min.", "r²SCAN single point, 8 runs (spin-polarised): from 82 s (78 atoms, 49 k-points, cell with vacuum) to 14 min (104 atoms, 28 k-points, cell with vacuum) on 16 vCPUs, summing to 32 min.", "r²SCAN single point with band energies (104 atoms, 28 k-points, bands at 15 k-points, spin-polarised, cell with vacuum): 12 min on 16 vCPUs (AMD EPYC).", "Together these used 20 vCPU-hours.", "These runs were for 5 cuts of its faces together."]}}